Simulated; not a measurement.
{"formula": "CdSnAs2", "space_group": "I-42d", "property": "point defect", "of": {"defect": "interstitial Sn"}, "method": {"name": "r²SCAN+rVV10 supercell at one k-point, searched from several starting structures in PBEsol, corrected for its size, and set against HSE06's band edges, with the energies of the states that are stable or nearly so from a larger supercell of 96 atoms", "program": "VASP 6.6.1, with our DFT code for the band edges and the permittivity, and pydefect 0.10.1 for the correction", "known_error": "This sort of defect wasn't checked systematically, but donors' levels deeper than 0.1 eV were 0.4 eV from measured ones on average, and anion vacancies' 0.6 eV; formation energies were 0.5 eV off for Schottky and Frenkel pairs, nearly all in halides, and a like calculation of neutral oxygen vacancies was 0.8 eV off; those tests had no larger supercell and no host whose gap r²SCAN closes."}, "notes": ["The values leave out spin–orbit coupling."], "caution": "Some of these results are doubtful; see the notes after them.", "structure": {"cell": {"a": 6.116, "c": 11.964}, "sites": [["Cd", "4a", 0, 0, 0], ["Sn", "4b", 0, 0, 0.5], ["As", "8d", 0.2541, 0.25, 0.125]], "relaxed_in": "r²SCAN+rVV10", "starting_structure": "a calculated one from the Materials Project"}, "values": {"host_band_gap_eV": 0.27, "stable_charges": [2, 1, 0], "further_charges_may_be_stable": true, "transition_levels": [{"charges": "+2/+1", "above_valence_band_eV": 0.26, "below_conduction_band_eV": 0.01, "kind": "shallow donor"}, {"charges": "+1/0", "above_valence_band_eV": 0.27, "below_conduction_band_eV": 0.0, "kind": "shallow donor"}], "formation_energy_with_fermi_level_at_valence_band_top_eV": {"+3": 2.38, "+2": 1.7, "+1": 1.97, "0": 2.24}, "formation_energy_with_fermi_level_in_mid_gap_eV": 1.98, "growth_for_these_energies": {"favours_the_defect": "most", "chemical_potentials_from_elements_at_0_K_eV": {"Sn": 0.0}, "in_equilibrium_with": ["elemental Sn"]}, "opposite_growth": {"chemical_potentials_from_elements_at_0_K_eV": {"Sn": -0.33}, "in_equilibrium_with": ["solid CdAs₂ from the Materials Project"], "adds_to_formation_energy_eV": 0.33}}, "ground_state": {"method": "r²SCAN+rVV10", "program": "our DFT code", "energy_above_hull_meV_per_atom": 0, "magnetic_order": "none"}, "notes_on_the_results": {"notes": ["Charges from +4 to 0 were calculated, in a supercell of 48 atoms whose images lie 11.4 Å apart. There, at one mean-value k-point, away from Γ, VASP relaxed 25 defect structures with PBEsol, and then, with r²SCAN+rVV10, the best at each charge that the defect held. A relaxation stops, often at its first step in the second functional, once it is predicted to gain under 4 meV more in the first or 8 meV in the second, and that gain is counted. One that runs out of steps may have up to 50 meV left. The size correction (after Kumagai and Oba) uses a static permittivity of 15.5 to 17.0 by axis, from our DFT code's perturbation theory with r²SCAN. That functional gives this crystal next to no gap, so the permittivity is a rough one, from a coarse k-mesh that avoids the points of high symmetry.", "Aligned by the mean electrostatic potential, HSE06's valence-band top lies 0.14 eV below r²SCAN+rVV10's, and its conduction-band bottom 0.11 eV above r²SCAN+rVV10's, whose gap is 0.02 eV with the supercell's settings. Since its bands meet or nearly do, r²SCAN+rVV10's edges needn't be the same states as HSE06's, so whatever rests on them is rough. Unless it is said below, a deep level stays put while those edges move, so its depth changes by that edge's shift.", "With r²SCAN+rVV10, VASP also relaxed the states that are stable or nearly so in a larger supercell, of 96 atoms whose images lie 14.3 Å apart, and corrected them likewise. That changed their energies by +0.03 eV at +2. The results include those changes, while the structures and any other state's energy are the first cell's. Counting from the valence-band top, the first cell alone gave (+2/+1) shallow, about 0.011 eV from the conduction-band bottom by a hydrogen-like model; (+1/0) shallow, under 0.01 eV from the conduction-band bottom by a hydrogen-like model.", "The level (+2/+1) is shallow: no deeper state of its electron was found by a search that began in PBEsol, and a hydrogen-like model with a calculated band mass of 0.051 free-electron masses binds it by roughly 0.011 eV. The level (+1/0) is shallow: no deeper state of its electron was found by a search that began in PBEsol, and a hydrogen-like model with a calculated band mass of 0.051 free-electron masses binds it by under 0.01 eV.", "At a charge of +2, it has 6 As at 2.87 to 3.27 Å, 2 Cd at 2.92 Å and 2 Sn at 3.06 Å.", "At a charge of 0 it or the atoms near it can rearrange, but the best such structure that was found misses being stable by 0.77 eV where it comes nearest: it has 3 As at 2.62 to 3.02 Å, 1 Sn at 2.77 Å and 2 Cd at 3.04 Å, and one As atom has moved 1.5 Å off its site.", "No run was made at a negative charge, since the search stops where PBEsol shows no level of the defect's own for more electrons, so such a state isn't ruled out.", "With the Fermi level at the valence-band top, the formation energy is 3.00 eV at a charge of +4. By these runs that charge is never stable, and in a larger cell the defect may not keep it.", "At a charge of +3, where it isn't stable, the last carriers may be the band's own, which only so small a cell holds near the defect. The size correction reaches 1.6 eV in the first supercell, so the energy at a charge of +3 is less sure. Only its likeliest places were calculated, so a lower one may have been missed. With so narrow a gap in r²SCAN the bands are far from parabolic, so the band mass is rough, and so is a shallow level's depth. Only the nearest neighbours are listed, so longer bonds may be left out.", "The remaining notes are on the crystal's structure and ground state.", "The ground state's bands, in r²SCAN+rVV10, touch or overlap only slightly, and that functional can close a real gap."]}, "run_times": {"this_property": ["Our DFT code, r²SCAN single point, 2 runs (8 atoms): 5 s (75 k-points) and 12 s (432 k-points) on 4 vCPUs (AMD EPYC).", "Our DFT code, r²SCAN single point with band energies, 2 runs (8 atoms, 200 k-points): 11 s (bands at 112 k-points) and 23 s (bands at 301 k-points) on 16 vCPUs (Intel Xeon).", "Our DFT code, r²SCAN single point with band energies, 3 runs (8 atoms): from 7 s (75 k-points, bands at 4 k-points) to 15 s (200 k-points, bands at 15 k-points) on 4 vCPUs (AMD EPYC), summing to 31 s.", "Our DFT code, HSE06 single point (8 atoms, 75 k-points): 20 s on 16 vCPUs (AMD EPYC).", "Our DFT code, HSE06 single point with band energies, 3 runs (8 atoms, 75 k-points, bands at 3 k-points): 41 to 86 s each on 16 vCPUs, summing to 3.5 min.", "Our DFT code, r²SCAN DFPT permittivity and Born charges with their ground state (8 atoms, 32 k-points): 4.8 min on 4 vCPUs (AMD EPYC).", "Our DFT code, r²SCAN DFPT Γ-point phonons with their ground state (8 atoms, 32 k-points): 13 min on 4 vCPUs (AMD EPYC).", "pydefect, finite-size charge corrections, 23 runs: 2 to 3 s each on 4 vCPUs (AMD EPYC), summing to 53 s.", "Its runs, timed or not, include those on the perfect crystal, and any on an element, but not those behind its hull of competing phases."]}}